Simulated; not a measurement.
{"formula": "SrNi3As2", "space_group": "C2/m", "property": "plasma frequency and Fermi velocity", "method": {"name": "r²SCAN", "program": "The DFT code and BoltzTraP2 26.3.1", "known_error": "In our tests on 28 metals, its plasma frequencies missed the measured ones by 13% in the median and were mostly too high, most of all in the magnets Fe and FeSn, at 1.7 and 2.6 times the measured."}, "notes": ["BoltzTraP2 interpolated the bands from 2360 irreducible k-points. The sums over the Fermi surface are at 300 K, without spin–orbit coupling. The plasma frequency is Drude's, unscreened. All electrons are taken to have one mean free path λ, which isn't calculated. Correlations that make electrons heavier are left out."], "structure": {"cell": {"a": 15.043, "b": 3.872, "c": 7.452, "beta": 113.59}, "sites": [["Sr", "4i", 0.1463, 0, 0.0605], ["Ni", "4i", 0.0453, 0, 0.3944], ["Ni", "4i", 0.3126, 0, 0.5495], ["Ni", "4i", 0.4119, 0, 0.3544], ["As", "4i", 0.1897, 0, 0.6685], ["As", "4i", 0.4745, 0, 0.7815]], "relaxed_in": "r²SCAN", "starting_structure": "a calculated one from the Alexandria database"}, "values": {"plasma_frequency_eV": 2.85, "rms_fermi_velocity_1e5_m_per_s": 2.57, "resistivity_times_mean_free_path_1e-16_ohm_m2": 17.4, "lowest_plasma_frequency_eV": 2.11, "highest_plasma_frequency_eV": 3.65, "resistivity_times_mean_free_path_along_best_axis_1e-16_ohm_m2": 12.2, "resistivity_times_mean_free_path_along_worst_axis_1e-16_ohm_m2": 27.7}, "ground_state": {"method": "r²SCAN", "program": "dft", "energy_above_hull_meV_per_atom": 47, "magnetic_order": "none"}, "notes_on_the_results": {"notes": ["The plasma frequency is 3.65 eV along b, 2.58 at 2° from the normal to the bc plane and 2.11 at 2° from c, with a root mean square of 2.85. On their own k-mesh, these sums have 0.78 states per eV and atom at the Fermi level.", "The resistivity times λ is 12.2 × 10⁻¹⁶ Ω m² along b, 18.4 at 9° from the normal to the bc plane and 27.7 at 9° from c, with a harmonic mean of 17.4."]}, "run_times": {"this_property": ["r²SCAN single point with band energies, 9 runs (12 atoms, 240 k-points): from 15 s (bands at 112 k-points) to 35 s (bands at 787 k-points) on 16 vCPUs (AMD EPYC), summing to 4.1 min.", "BoltzTraP2, band interpolation and Boltzmann transport, 4 runs (12 atoms, 8 bands): from 3 s (112 irreducible k-points) to 30 s (2,360 irreducible k-points) on 4 vCPUs (AMD EPYC), summing to 43 s.", "Together these used 69 vCPU-minutes."]}}